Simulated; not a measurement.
{"series": "Ions by the loss of H from ZrH₄₋ₙClₙ, in the gas", "what_changes": "the number of H ligands that Cl replaces, n", "about": "These values are gathered from the members' own records, and the series may have further members that aren't given here. A pair of members is compared in the methods that have both. The methods disagree on it if two put it in opposite orders, each by more than any stated margin, and it's otherwise too close to tell if one is within that margin. Signs are counted likewise. A percentage is null where the mean size is within the margin. Agreement between methods doesn't show that they're right.", "quantities": [{"quantity": "the threshold at 0 K of dissociative attachment, with the electron on what is lost, in eV", "methods_and_checks": ["A threshold is the least energy that an electron has to bring for the parts at rest, with no barrier or resonance calculated, and a negative one means that the step gives out energy. Single points in PySCF, in a triple-zeta basis with diffuse functions (quadruple zeta for CCSD(T)), on ωB97X-D3(BJ) structures, with a shared spin–orbit shift and, unless the value is vertical, zero-point energy. A member may never have been made. Each ion has the lowest form that any start reached. Other isomers weren't searched for, and may lie lower. Thresholds of attachment aren't checked against measurements."], "members": [{"member": "e⁻ + ZrH4 → ZrH3 + H⁻", "ωB97M-V": 2.31, "PBE0-D3(BJ)": 2.35, "r²SCAN-D4": 2.3, "B2GP-PLYP-D3(BJ)": 2.49, "CCSD(T)": 2.36}, {"member": "e⁻ + ZrH3Cl → ZrH2Cl + H⁻", "note": "ZrH2Cl keeps 1 imaginary mode, of up to 67i cm⁻¹, which pushing the atoms that way didn't remove.", "ωB97M-V": 2.28, "PBE0-D3(BJ)": 2.34, "r²SCAN-D4": 2.3, "B2GP-PLYP-D3(BJ)": 2.46, "CCSD(T)": 2.33}, {"member": "e⁻ + ZrH2Cl2 → ZrHCl2 + H⁻", "ωB97M-V": 2.22, "PBE0-D3(BJ)": 2.29, "r²SCAN-D4": 2.25, "B2GP-PLYP-D3(BJ)": 2.41, "CCSD(T)": 2.28}, {"member": "e⁻ + ZrHCl3 → ZrCl3 + H⁻", "ωB97M-V": 2.15, "PBE0-D3(BJ)": 2.21, "r²SCAN-D4": 2.17, "B2GP-PLYP-D3(BJ)": 2.35, "CCSD(T)": 2.21}], "agreement": {"margin": 0.05, "all methods": {"on_each_member's_sign": {"agree": 4, "disagree": 0}, "on_each_pair's_order": {"agree": 3, "disagree": 0, "too_close_to_tell": 3}}, "PBE0-D3(BJ) against ωB97M-V": {"on_each_member's_sign": {"agree": 4, "disagree": 0}, "on_each_pair's_order": {"agree": 4, "disagree": 0, "too_close_to_tell": 2}, "mean_difference": 0.0575, "mean_absolute_difference_as_percent_of_the_mean_size": 2.6, "mean_absolute_difference_in_changes_between_members_as_percent_of_their_mean_size": 16.7}, "r²SCAN-D4 against ωB97M-V": {"on_each_member's_sign": {"agree": 4, "disagree": 0}, "on_each_pair's_order": {"agree": 3, "disagree": 0, "too_close_to_tell": 3}, "mean_difference": 0.015, "mean_absolute_difference_as_percent_of_the_mean_size": 0.9, "mean_absolute_difference_in_changes_between_members_as_percent_of_their_mean_size": 22.2}, "B2GP-PLYP-D3(BJ) against ωB97M-V": {"on_each_member's_sign": {"agree": 4, "disagree": 0}, "on_each_pair's_order": {"agree": 4, "disagree": 0, "too_close_to_tell": 2}, "mean_difference": 0.188, "mean_absolute_difference_as_percent_of_the_mean_size": 8.4, "mean_absolute_difference_in_changes_between_members_as_percent_of_their_mean_size": 13.0}, "CCSD(T) against ωB97M-V": {"on_each_member's_sign": {"agree": 4, "disagree": 0}, "on_each_pair's_order": {"agree": 4, "disagree": 0, "too_close_to_tell": 2}, "mean_difference": 0.055, "mean_absolute_difference_as_percent_of_the_mean_size": 2.5, "mean_absolute_difference_in_changes_between_members_as_percent_of_their_mean_size": 7.4}}}, {"quantity": "the threshold at 0 K of dissociative ionisation, in eV", "methods_and_checks": ["A threshold is the least energy that an electron has to bring for the parts at rest, with no barrier or resonance calculated, and a negative one means that the step gives out energy. Single points in PySCF, in a triple-zeta basis with diffuse functions (quadruple zeta for CCSD(T)), on ωB97X-D3(BJ) structures, with a shared spin–orbit shift and, unless the value is vertical, zero-point energy. A member may never have been made. Each ion has the lowest form that any start reached. Other isomers weren't searched for, and may lie lower. The check that follows covers only the members that are marked as within it. On 16 measured thresholds of dissociative ionisation (of halomethanes, three hydrides and three carbonyls), ωB97M-V is off by a mean of 0.25 eV (2.1%), which passes the limit of 3% that was set beforehand, as do its trends."], "members": [{"member": "e⁻ + ZrH4 → ZrH3⁺ + H + 2 e⁻", "ωB97M-V": 10.48, "PBE0-D3(BJ)": 10.39, "r²SCAN-D4": 10.49, "B2GP-PLYP-D3(BJ)": 10.43, "CCSD(T)": 10.5}, {"member": "e⁻ + ZrH3Cl → ZrH2Cl⁺ + H + 2 e⁻", "ωB97M-V": 10.53, "PBE0-D3(BJ)": 10.4, "r²SCAN-D4": 10.46, "B2GP-PLYP-D3(BJ)": 10.46, "CCSD(T)": 10.54}, {"member": "e⁻ + ZrH2Cl2 → ZrHCl2⁺ + H + 2 e⁻", "ωB97M-V": 10.65, "PBE0-D3(BJ)": 10.48, "r²SCAN-D4": 10.51, "B2GP-PLYP-D3(BJ)": 10.55, "CCSD(T)": 10.66}, {"member": "e⁻ + ZrHCl3 → ZrCl3⁺ + H + 2 e⁻", "ωB97M-V": 10.8, "PBE0-D3(BJ)": 10.61, "r²SCAN-D4": 10.62, "B2GP-PLYP-D3(BJ)": 10.68, "CCSD(T)": 10.81}], "agreement": {"margin": 0.05, "all methods": {"on_each_member's_sign": {"agree": 4, "disagree": 0}, "on_each_pair's_order": {"agree": 3, "disagree": 0, "too_close_to_tell": 3}}, "PBE0-D3(BJ) against ωB97M-V": {"on_each_member's_sign": {"agree": 4, "disagree": 0}, "on_each_pair's_order": {"agree": 5, "disagree": 0, "too_close_to_tell": 1}, "mean_difference": -0.145, "mean_absolute_difference_as_percent_of_the_mean_size": 1.4, "mean_absolute_difference_in_changes_between_members_as_percent_of_their_mean_size": 31.5}, "r²SCAN-D4 against ωB97M-V": {"on_each_member's_sign": {"agree": 4, "disagree": 0}, "on_each_pair's_order": {"agree": 3, "disagree": 0, "too_close_to_tell": 3}, "mean_difference": -0.095, "mean_absolute_difference_as_percent_of_the_mean_size": 0.9, "mean_absolute_difference_in_changes_between_members_as_percent_of_their_mean_size": 59.3}, "B2GP-PLYP-D3(BJ) against ωB97M-V": {"on_each_member's_sign": {"agree": 4, "disagree": 0}, "on_each_pair's_order": {"agree": 5, "disagree": 0, "too_close_to_tell": 1}, "mean_difference": -0.085, "mean_absolute_difference_as_percent_of_the_mean_size": 0.8, "mean_absolute_difference_in_changes_between_members_as_percent_of_their_mean_size": 22.2}, "CCSD(T) against ωB97M-V": {"on_each_member's_sign": {"agree": 4, "disagree": 0}, "on_each_pair's_order": {"agree": 5, "disagree": 0, "too_close_to_tell": 1}, "mean_difference": 0.0125, "mean_absolute_difference_as_percent_of_the_mean_size": 0.1, "mean_absolute_difference_in_changes_between_members_as_percent_of_their_mean_size": 2.8}}}, {"quantity": "the threshold at 0 K of dissociative attachment, with the electron on what remains, in eV", "methods_and_checks": ["A threshold is the least energy that an electron has to bring for the parts at rest, with no barrier or resonance calculated, and a negative one means that the step gives out energy. Single points in PySCF, in a triple-zeta basis with diffuse functions (quadruple zeta for CCSD(T)), on ωB97X-D3(BJ) structures, with a shared spin–orbit shift and, unless the value is vertical, zero-point energy. A member may never have been made. Each ion has the lowest form that any start reached. Other isomers weren't searched for, and may lie lower. Thresholds of attachment aren't checked against measurements."], "members": [{"member": "e⁻ + ZrH4 → ZrH3⁻ + H", "note": "The singlet of ZrH3⁻ lies too close to its triplet to be sure of its spin.", "ωB97M-V": 2.35, "PBE0-D3(BJ)": 2.16, "r²SCAN-D4": 2.16, "B2GP-PLYP-D3(BJ)": 2.37, "CCSD(T)": 2.37}, {"member": "e⁻ + ZrH3Cl → ZrH2Cl⁻ + H", "note": "The singlet of ZrH2Cl⁻ lies too close to its triplet to be sure of its spin.", "ωB97M-V": 1.98, "PBE0-D3(BJ)": 1.81, "r²SCAN-D4": 1.83, "B2GP-PLYP-D3(BJ)": 1.99, "CCSD(T)": 2.02}, {"member": "e⁻ + ZrH2Cl2 → ZrHCl2⁻ + H", "note": "The singlet of ZrHCl2⁻ lies too close to its triplet to be sure of its spin.", "ωB97M-V": 1.69, "PBE0-D3(BJ)": 1.54, "r²SCAN-D4": 1.59, "B2GP-PLYP-D3(BJ)": 1.7, "CCSD(T)": 1.73}, {"member": "e⁻ + ZrHCl3 → ZrCl3⁻ + H", "note": "The methods disagree on the spin of ZrCl3⁻: the triplet is lower in PBE0-D3(BJ), by up to 0.02 eV. The relaxed ZrCl3⁻ is taken as the singlet in every method. In the reference determinant of B2GP-PLYP-D3(BJ), ZrCl3⁻ is a mixture of spins (⟨S²⟩ is 0.62, against 0.00 for a pure singlet), which makes B2GP-PLYP-D3(BJ) less sure.", "ωB97M-V": 1.49, "PBE0-D3(BJ)": 1.51, "r²SCAN-D4": 1.57, "B2GP-PLYP-D3(BJ)": 1.56, "CCSD(T)": 1.48}], "agreement": {"margin": 0.05, "all methods": {"on_each_member's_sign": {"agree": 4, "disagree": 0}, "on_each_pair's_order": {"agree": 5, "disagree": 0, "too_close_to_tell": 1}}, "PBE0-D3(BJ) against ωB97M-V": {"on_each_member's_sign": {"agree": 4, "disagree": 0}, "on_each_pair's_order": {"agree": 5, "disagree": 0, "too_close_to_tell": 1}, "mean_difference": -0.122, "mean_absolute_difference_as_percent_of_the_mean_size": 7.1, "mean_absolute_difference_in_changes_between_members_as_percent_of_their_mean_size": 22.6}, "r²SCAN-D4 against ωB97M-V": {"on_each_member's_sign": {"agree": 4, "disagree": 0}, "on_each_pair's_order": {"agree": 5, "disagree": 0, "too_close_to_tell": 1}, "mean_difference": -0.09, "mean_absolute_difference_as_percent_of_the_mean_size": 6.9, "mean_absolute_difference_in_changes_between_members_as_percent_of_their_mean_size": 30.0}, "B2GP-PLYP-D3(BJ) against ωB97M-V": {"on_each_member's_sign": {"agree": 4, "disagree": 0}, "on_each_pair's_order": {"agree": 6, "disagree": 0}, "mean_difference": 0.0275, "mean_absolute_difference_as_percent_of_the_mean_size": 1.5, "mean_absolute_difference_in_changes_between_members_as_percent_of_their_mean_size": 6.6}, "CCSD(T) against ωB97M-V": {"on_each_member's_sign": {"agree": 4, "disagree": 0}, "on_each_pair's_order": {"agree": 6, "disagree": 0}, "mean_difference": 0.0225, "mean_absolute_difference_as_percent_of_the_mean_size": 1.5, "mean_absolute_difference_in_changes_between_members_as_percent_of_their_mean_size": 5.9}}}]}